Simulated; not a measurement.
{"formula": "TiNbO4", "space_group": "Cm", "property": "refractive index and optical absorption", "method": {"name": "r²SCAN+U by independent particles, moved to HSE06's gap, without excitons, local fields, phonons or spin–orbit coupling", "program": "dft", "known_error": "We have no test on magnets, and in our tests on 54 other crystals with direct gaps over 1.2 eV, it missed the refractive index measured below the gap by 3% on average."}, "notes": ["Those differ slightly, which adds to the error of any difference between the runs, and can by itself fail a check.", "HSE06 can hold up moments and open a false gap in a compound that is really a metal, as many with one d electron or a mixed valence are.", "The onsets share the error of HSE06's gap. In our tests on seven magnetic oxides of Ti or V, HSE06's gap was 0.9 to 2.2 eV wider than the measured one.", "The remaining notes are on the crystal's structure and ground state.", "r²SCAN+U can choose the wrong magnetic order, or give one to a crystal that really has none.", "A U can give moments to a compound with one d electron that really has none, as it does the metal SrVO₃, and VO₂, whose ions really pair."], "caution": "Some of these results are doubtful; see the notes after them.", "structure": {"cell": {"a": 9.013, "b": 6.693, "c": 7.34, "beta": 114.04}, "sites": [["Ti", "2a", 0, 0, 0], ["Ti", "2a", 0.0253, 0, 0.5323], ["Ti", "2a", 0.3361, 0, 0.8514], ["Nb", "2a", 0.3507, 0, 0.3555], ["Nb", "2a", 0.6659, 0, 0.6626], ["Nb", "2a", 0.68, 0, 0.1699], ["O", "2a", 0.1009, 0, 0.8149], ["O", "2a", 0.2364, 0, 0.544], ["O", "2a", 0.4452, 0, 0.1577], ["O", "2a", 0.5768, 0, 0.8822], ["O", "2a", 0.7672, 0, 0.4767], ["O", "2a", 0.9038, 0, 0.2194], ["O", "4b", -0.0061, 0.2832, 0.5157], ["O", "4b", 0.1651, 0.1996, 0.1744], ["O", "4b", 0.3421, 0.3012, 0.8527]], "relaxed_in": "r²SCAN+U (U = 1.4 eV on Ti)", "starting_structure": "a calculated one from the Alexandria database"}, "values": {"refractive_index_at_long_wavelengths": 2.98, "electronic_permittivity": 8.88, "refractive_index_at_589_nm": 2.31, "refractive_index_at_589_nm_by_polarisation": {"at 43° from c": 1.99, "at 3° from b": 2.35, "at 19° from a": 2.59}, "birefringence_at_long_wavelengths": 0.75, "birefringence_at_589_nm": 0.603, "abbe_number": null, "onset_of_direct_absorption_at_1_per_μm_eV": 0.88, "onset_above_band_gap_eV": 0.08, "onset_of_direct_absorption_at_10_per_μm_eV": 1.43, "direct_absorption_at_589_nm_per_μm": 17, "efficiency_of_an_ideal_solar_cell_0.5_μm_thick_by_direct_absorption_percent": 24.6}, "ground_state": {"method": "r²SCAN+U", "program": "dft", "energy_above_hull_meV_per_atom": 24, "magnetic_order": "antiferromagnetic"}, "notes_on_the_results": {"notes": ["Every transition is moved up by 0.60 eV, which makes the least direct gap 0.85 eV, as in HSE06. The band gap in HSE06 is 0.80 eV, and without phonons nothing is absorbed between the two.", "The transition across r²SCAN+U's least direct gap is forbidden or nearly so: its Kane energy 2|p|²/m is under 0.01 eV. The first transition at that point whose mean Kane energy is 1 eV or more lies 2.51 eV higher.", "The polarisations' onsets lie close together: their spread, from where one reaches 1 per μm to where all do, is 0.01 eV.", "Up to 8 eV, the mean ε₂, smoothed, has peaks of 8.2 at 1.7 eV, 6.2 at 3.4 eV and 7.1 at 5.1 eV.", "Light of 589 nm lies above the direct gap, so the index there is the real part of a complex one, which we haven't tested and which can change fast with the wavelength. The mean index doesn't rise from 656 nm to 486, where it is 2.25 and 2.05, so it has no Abbe number.", "Sunlight (AM1.5G) offers 54.3 mA/cm² above the band gap of 0.80 eV, of which a film 500 nm thick on a mirror, with no reflection at its front, absorbs 51.5. With only the radiative loss of a perfect absorber with that gap, a film's efficiency would be 24.6%. That is as uncertain as the absorption near the edge.", "The shift exceeds the gap that it corrects, so the strength of the absorption near the edge is uncertain. Where that absorption is strong, the index is uncertain too, even at long wavelengths. In a magnet one shift for all transitions is crude, and those within an ion's own shell, which colour many such crystals, are missing.", "The remaining notes are on the crystal's structure and ground state.", "The crystal lies 24 meV per atom above another structure of this formula, one from Alexandria in space group C2/m."]}, "run_times": {"this_property": ["HSE06 single point with band energies, 2 runs (36 atoms, 20 k-points, spin-polarised): 5.7 min (bands at 8 k-points) and 6.0 min (bands at 7 k-points) on 16 vCPUs (AMD EPYC).", "PBEsol+U single point, 2 runs (36 atoms, 12 k-points, spin-polarised): 27 to 55 s each on 4 vCPUs (AMD EPYC).", "PBEsol+U search for the lowest filling of the orbitals (36 atoms, 12 k-points, spin-polarised, light settings): 3.5 min on 4 vCPUs (AMD EPYC).", "HSE06 single point with band energies (36 atoms, 20 k-points, bands at 8 k-points, spin-polarised): 25 min on 16 vCPUs (AMD EPYC).", "r²SCAN+U single point with independent-particle optics, 2 runs (36 atoms, 96 k-points, spin-polarised): 3.7 min (1 k-point for the optics, 101 empty bands) and 2.7 h (154 empty bands) on 16 vCPUs (AMD EPYC).", "Together these used 54 vCPU-hours."]}}